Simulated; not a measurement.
{"formula": "C8H12N2O8Zn", "space_group": "P2_1/c", "property": "relaxed structure and formation energy", "method": {"name": "r²SCAN+rVV10", "program": "dft", "known_error": "On molecular and organic crystals with hydrogen in our tests, none with a Hubbard U, it put 14 formation energies 0.1 eV per atom below their measured enthalpies, and made volumes 5% too small, on average. Its competing phases and elements may have used one too. Put on one zero, their energies agreed within 0.13 meV per atom in nine of ten, but about one magnetic run in fifty ended in another state."}, "notes": ["The hull is built from a list of measured and predicted phases of these elements, in the same method. Most of those were relaxed by a learned potential and then loosely by DFT, which in a few left the potential's cell as it was.", "The formation energy leaves out zero-point energy, which matters with so much hydrogen.", "An organic compound can lie far above the hull and still keep, since its bonds change only over high barriers.", "The groups are judged by their atoms' distances, and leave out bonds to metals.", "A label such as H1 counts that element's sites, in the structure's order.", "The formation energy is relative to N₂ molecules, H₂ molecules, hcp Zn, graphite and O₂ molecules.", "Our list of phases has no other structure of this formula, so none was compared.", "The gap in r²SCAN+rVV10 is typically 20 to 30% too narrow, by our tests."], "values": {"formation_energy_eV_per_atom": -0.634, "energy_above_hull_meV_per_atom": 201, "cohesive_energy_eV_per_atom": 4.63, "band_gap_eV": 1.95, "gap_is_direct": false, "least_direct_gap_eV": 1.96, "density_g_per_cm3": 1.96, "volume_Å3_per_atom": 9.01, "magnetic_order": "none", "covalent_groups_of_non_metals_per_formula_unit": {"C4H4N2": 1, "H2O": 4, "C4O4": 1}, "dimensions_of_bonding": 1, "is_polar": false, "nearest_neighbours_Å": {"H–O": 0.98, "H–C": 1.08, "C–O": 1.25, "N–C": 1.34, "Zn–O": 2.1}, "neighbours": {"N": "2 C at 1.34 Å (118° apart) and 1 Zn at 2.16 Å", "H1, H2, H3 and H5": "1 O at 0.98 to 0.99 Å, facing 1 O at 1.68 to 1.73 Å (O–H···O 165 to 176°)", "H4 and H6": "1 C at 1.08 Å", "Zn": "4 O at 2.10 Å and 2 N at 2.16 Å [ZnO₄N₂ octahedron]", "C1 and C2": "1 O at 1.25 Å and 2 C at 1.47 Å", "C3 and C4": "1 H at 1.08 Å, 1 N at 1.34 Å and 1 C at 1.39 Å (N–C–C 121°)", "O1 and O4": "1 C at 1.25 Å", "O2 and O3": "2 H at 0.98 to 0.99 Å (104 to 105° apart) and 1 Zn at 2.10 Å"}, "lowest_mixture_of_other_formulas": [{"formula": "(NH4)4(CO3)(HCO3)2·H2O", "space_group": "Fmm2", "share_of_atoms": 0.597, "formation_energy_eV_per_atom": -0.915, "structure_is_from": "the Materials Project"}, {"formula": "C", "share_of_atoms": 0.194}, {"formula": "Zn7(CO3)2(OH)10", "space_group": "C2/c", "share_of_atoms": 0.113, "formation_energy_eV_per_atom": -1.403, "structure_is_from": "the Materials Project"}, {"formula": "H2O", "space_group": "R-3", "share_of_atoms": 0.048, "formation_energy_eV_per_atom": -1.067, "structure_is_from": "the Materials Project"}, {"formula": "ZnCO3", "space_group": "R-3c", "share_of_atoms": 0.048, "formation_energy_eV_per_atom": -1.623, "structure_is_from": "the Materials Project"}], "energy_above_that_mixture_meV_per_atom": 201}, "structure": {"cell": {"a": 7.082, "b": 11.042, "c": 10.085, "beta": 134.88}, "sites": [["N", "4e", 0.3166, 0.003, 0.0114], ["H", "4e", 0.1271, 0.1451, 0.2611], ["H", "4e", 0.1448, 0.7095, 0.6802], ["H", "4e", 0.2636, 0.6073, 0.8275], ["H", "4e", 0.2869, 0.1872, 0.9604], ["H", "4e", 0.3781, 0.1289, 0.2952], ["H", "4e", 0.3807, 0.6818, 0.5615], ["Zn", "2a", 0, 0, 0], ["C", "4e", 0.0069, 0.072, 0.4377], ["C", "4e", 0.1309, 0.5482, 0.005], ["C", "4e", 0.3815, 0.1034, 0.977], ["C", "4e", 0.4351, 0.6004, 0.5349], ["O", "4e", 0.0145, 0.159, 0.362], ["O", "4e", 0.1843, 0.1413, 0.1957], ["O", "4e", 0.2265, 0.6282, 0.7161], ["O", "4e", 0.2882, 0.6066, 0.0109]], "relaxed_in": "r²SCAN+rVV10", "before_relaxation": {"source": "a measured one from the Crystallography Open Database", "space_group": "P2_1/c", "cell": {"a": 7.188, "b": 11.331, "c": 10.077, "beta": 134.11}, "sites": [["N", "4e", 0.3151, 0.0017, 0.0088], ["H", "4e", 0.134, 0.134, 0.258], ["H", "4e", 0.141, 0.69, 0.671], ["H", "4e", 0.229, 0.618, 0.787], ["H", "4e", 0.3116, 0.1714, 0.9668], ["H", "4e", 0.338, 0.119, 0.282], ["H", "4e", 0.3861, 0.6688, 0.5478], ["Zn", "2a", 0, 0, 0], ["C", "4e", 0.0165, 0.0715, 0.4453], ["C", "4e", 0.1253, 0.5487, 0.0024], ["C", "4e", 0.3873, 0.0999, 0.9808], ["C", "4e", 0.4304, 0.5985, 0.528], ["O", "4e", 0.0374, 0.1583, 0.3789], ["O", "4e", 0.1971, 0.1292, 0.2073], ["O", "4e", 0.2038, 0.6323, 0.7017], ["O", "4e", 0.2746, 0.6074, 0.0051]]}}, "measured": ["Measured at an unlisted temperature: a = 7.188 Å, b = 11.331 Å, c = 10.077 Å and β = 134.11° (Kirchmaier et al., Zeitschrift für Kristallographie - New Crystal Structures 219, 33, 2004; COD 8100022). The relaxed volume is 5.2% smaller. In the measured cell, the relaxed fractional coordinates put every atom but H within 0.17 Å of its measured place, and every H within 0.32 Å. A measured place of H is often rough, above all where it was found with X-rays, which hardly see H and put it too near the atom that it is bonded to."], "notes_on_the_results": {"notes": ["DFT reaches this structure both by itself and after a learned potential has taken the relaxation's first steps. No distortion of lower symmetry was looked for, except any that an order of spins or orbitals brings, so the crystal may be unstable against one.", "Its volume ends 5% smaller than in the measured structure from which it began. The calculation leaves out thermal and zero-point expansion.", "The strongest bonds, judged by their lengths, form chains and separate C₄O₄ groups, and the shortest contact between those is H–O at 1.68 Å. Between atoms other than H it is O–O at 2.67 Å.", "No moments survive from a start with parallel spins.", "The band gap is indirect, from a point near k = (0.25, 0, −0.08) to a point near k = (0.13, 0.06, −0.5). The least direct gap lies at the zone-boundary point k = (0.5, 0, −1). Here k is in the reciprocal axes of the conventional cell."]}, "run_times": {"relaxation_and_ground_state": ["The learned potential PET-MAD, first guess at the structure, which DFT may not use (62 atoms): 29 s on 4 vCPUs (AMD EPYC).", "r²SCAN+rVV10 single point, 2 runs (62 atoms, 16 k-points, spin-polarised): 15 to 20 s each on 16 vCPUs (AMD EPYC).", "r²SCAN+rVV10 relaxation, 4 runs (62 atoms): from 18 s (72 k-points, 2 steps) to 30 s (16 k-points, 8 steps) on 16 vCPUs (AMD EPYC), summing to 97 s.", "r²SCAN+rVV10 single point with band energies, 2 runs (62 atoms, 16 k-points): 18 s (bands at 57 k-points) and 18 s (bands at 37 k-points) on 16 vCPUs (AMD EPYC).", "Together these used 47 vCPU-minutes."]}}